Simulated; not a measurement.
{"formula": "Ti6TaBi", "space_group": "Amm2", "property": "orbital make-up of the electronic states", "method": {"name": "r²SCAN, with Löwdin's projections of the states", "program": "our DFT code", "known_error": "In our tests on 61 crystals, our DFT code and VASP agreed within 0.05 eV on a centre and 1 point on a share nine times in ten, but another choice of orbitals often changes a share by 10 to 60% of itself, and typically moves a centre by 0.1 eV, or by 0.3 for an early metal's d and 0.7 for a metal's p."}, "notes": ["Our DFT code projects the states on free atoms' orbitals, made orthogonal by Löwdin's method, and our own script averages over energy, so counts and shares are approximate.", "A shell's centre is the mean energy of the middle 80% of its filled states, over all its element's atoms, and its marks are the means around their 10% and 90% points. Its count includes its share of the bonds, so a formally empty shell has one too.", "Energies are from the Fermi level, and states are counted down to −17 eV. A shell may have gaps between its marks, so its centre is a mean and needn't be a level. Weight in a distant band can pull a mark far out, and the centre too.", "Densities of states are of both spins, and are converged to about 5%, except beside narrow peaks and in dips. Those at the Fermi level are averaged over about 0.1 eV, so beside a steep edge they take in its tail.", "The rest of the states lies in shells that aren't named, such as most elements' outer s, or in no orbital, as between the atoms. Most metals' empty p shells aren't projected on, so their neighbours' counts and shares take in part of that weight.", "These states are calculated without spin–orbit coupling, which would split Bi 6p and Ta 5d.", "The remaining notes are on the crystal's structure and ground state.", "r²SCAN can give a metal moments that are too large, or that the real one lacks, and can choose the wrong order."], "caution": "The crystal's structure or ground state is in some doubt; see the notes after the results.", "structure": {"cell": {"a": 4.687, "b": 6.571, "c": 9.51}, "sites": [["Ti", "2a", 0, 0, 0], ["Ti", "2b", 0.5, 0, 0.2312], ["Ti", "4d", 0, 0.2272, 0.2409], ["Ti", "4e", 0.5, 0.2438, 0.484], ["Ta", "2a", 0, 0, 0.4847], ["Bi", "2b", 0.5, 0, 0.7371]], "relaxed_in": "r²SCAN", "starting_structure": "a calculated one from the Alexandria database"}, "values": {"filled_shells": {"Ti 3d": {"electrons_per_atom": 2.9, "centre_eV": -1.1, "lower_mark_eV": -2.9, "upper_mark_eV": -0.2}, "Ta 5d": {"electrons_per_atom": 4.2, "centre_eV": -1.32, "lower_mark_eV": -3.0, "upper_mark_eV": -0.4}, "Bi 6s": {"electrons_per_atom": 1.6, "centre_eV": -11.98, "lower_mark_eV": -12.2, "upper_mark_eV": -9.5}, "Bi 6p": {"electrons_per_atom": 3.8, "centre_eV": -3.84, "lower_mark_eV": -5.3, "upper_mark_eV": -1.5}}, "states_at_the_fermi_level_per_eV_per_atom": 0.88, "mean_states_per_eV_per_atom_in_ranges_from_the_fermi_level": {"−1.5 to 0 eV": 1.42, "−0.3 to 0 eV": 1.31, "0 to 0.3 eV": 0.73, "0 to 1.5 eV": 0.9}, "shares_at_the_fermi_level_percent": {"Ti 3d": 76, "Ta 5d": 9, "Bi 6p": 1, "the rest": 14}, "states_at_the_fermi_level_per_eV_per_atom_of_its_element": {"Ti 3d": 0.88, "Ta 5d": 0.65, "Bi 6s": 0.01, "Bi 6p": 0.098}}, "ground_state": {"method": "r²SCAN", "program": "our DFT code", "energy_above_hull_meV_per_atom": 58, "magnetic_order": "antiferromagnetic"}, "notes_on_the_results": {"notes": ["Within 1.5 eV of the Fermi level the density of states, per eV and atom and averaged over about 0.1 eV, is highest (1.92) at −0.75 eV. It stays above half of that from −1.58 to −0.03 eV, which reaches beyond those 1.5 eV. Within 1.5 eV of the Fermi level it is lowest (0.53) at +0.30 eV.", "The remaining notes are on the crystal's structure and ground state.", "A non-collinear magnetic order, of which none was calculated, is likely to be lower.", "In its magnetic order, a distortion shifts atoms by up to 0.02 Å, which is averaged out in the structure that is given."]}, "run_times": {"this_property": ["Our DFT code, r²SCAN single point with density of states (16 atoms, 192 k-points, 980-point k-mesh for the density of states, spin-polarised): 7.5 min on 16 vCPUs (Intel Xeon)."]}}